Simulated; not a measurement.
{"formula": "Hf5Zr5Sn6", "space_group": "Amm2", "property": "electric field gradients and quadrupole couplings", "method": {"name": "r²SCAN", "program": "dft", "known_error": "In our tests on 74 crystals, 83 quadrupole couplings of various elements lay typically 10% from the measured ones, and within 25% four times in five, though small ones can be far off."}, "notes": ["The gradients are for atoms at rest. Vzz is the tensor's principal value of largest size. A coupling is the size of eQVzz/h, for the isotope's tabulated quadrupole moment Q (Stone, IAEA, INDC(NDS)-0833, 2021). A site's number counts its element's sites in the structure's order.", "Spin–orbit coupling is left out, which can move the gradients at and beside Hf and Sn. In our tests it moved some heavy elements' by next to nothing, and Bi's in Bi₂Se₃ by over half."], "structure": {"cell": {"a": 5.752, "b": 14.627, "c": 8.48}, "sites": [["Hf", "2a", 0, 0, 0], ["Hf", "8f", 0.2499, 0.1668, 0.2509], ["Zr", "2b", 0.5, 0, 0.5008], ["Zr", "4d", 0, 0.1232, 0.6278], ["Zr", "4e", 0.5, 0.123, 0.8745], ["Sn", "2a", 0, 0, 0.3574], ["Sn", "2b", 0.5, 0, 0.1434], ["Sn", "4d", 0, 0.1959, 0.9475], ["Sn", "4e", 0.5, 0.1964, 0.5545]], "relaxed_in": "r²SCAN", "starting_structure": "a calculated one from the Alexandria database"}, "values": {"sites": {"Hf1": {"Vzz_1e21_V_per_m2": -11.3, "asymmetry": 0.28, "Vzz_axis": "along b (towards a neighbouring Sn)", "isotope": "177Hf", "quadrupole_coupling_size_MHz": 923, "highest_NQR_line_MHz": 196}, "Hf2": {"Vzz_1e21_V_per_m2": -5.78, "asymmetry": 0.15, "Vzz_axis": "along a (towards a neighbouring Hf)", "isotope": "177Hf", "quadrupole_coupling_size_MHz": 471, "highest_NQR_line_MHz": 101}, "Zr1": {"Vzz_1e21_V_per_m2": -5.05, "asymmetry": 0.31, "isotope": "91Zr", "quadrupole_coupling_size_MHz": 21.5, "highest_NQR_line_MHz": 6.33}, "Zr2": {"Vzz_1e21_V_per_m2": -4.93, "asymmetry": 0.43, "isotope": "91Zr", "quadrupole_coupling_size_MHz": 21.0, "highest_NQR_line_MHz": 6.09}, "Zr3": {"Vzz_1e21_V_per_m2": -4.95, "asymmetry": 0.37, "isotope": "91Zr", "quadrupole_coupling_size_MHz": 21.1, "highest_NQR_line_MHz": 6.17}, "Sn1": {"Vzz_1e21_V_per_m2": 10.0, "asymmetry": 0.71}, "Sn2": {"Vzz_1e21_V_per_m2": 11.1, "asymmetry": 0.61}, "Sn3": {"Vzz_1e21_V_per_m2": 10.1, "asymmetry": 0.65}, "Sn4": {"Vzz_1e21_V_per_m2": 10.2, "asymmetry": 0.68}}}, "ground_state": {"method": "r²SCAN", "program": "dft", "energy_above_hull_meV_per_atom": 0, "magnetic_order": "none"}, "notes_on_the_results": {"notes": ["At Zr1, Zr2, Zr3, Sn1, Sn2, Sn3 and Sn4, a coarser mesh of k-points may change the gradient by up to a quarter, or by 0.04 × 10²¹ V/m² where it is small."]}, "run_times": {"this_property": ["r²SCAN single point with electric field gradients, 2 runs (16 atoms): 32 s (240 k-points) and 57 s (576 k-points) on 16 vCPUs (AMD EPYC)."]}}